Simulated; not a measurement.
{"formula": "MgMn5FeO12", "space_group": "P1", "property": "band gap and magnetic moments under pressure", "method": {"name": "r²SCAN+U+rVV10 (U = 1.7 eV on Mn and 2.5 eV on Fe), from cells of slightly less and more volume with the shape and atoms relaxed, at 0 K", "program": "dft", "known_error": "In our tests of r²SCAN on nine mostly stiff crystals without moments, the gap's dE/d ln V was on average 1.0 eV from the measured one and its dE/dP 7 meV per GPa, though a soft crystal's error per GPa can be many times that, and those tests say nothing of a magnet's slopes."}, "notes": ["Its molecules, chains or layers are only weakly bound to one another, so the modulus, and any slope per GPa, is rough.", "The remaining notes are on the crystal's structure and ground state.", "In our tests on oxides, the gap in r²SCAN with a U missed measured ones by 0.5 eV on average, and was about as often too wide as too narrow.", "r²SCAN+U+rVV10 can choose the wrong magnetic order, or give one to a crystal that really has none."], "caution": "Some of these results are doubtful; see the notes after them.", "structure": {"cell": {"a": 4.99, "b": 4.988, "c": 9.454, "alpha": 84.33, "beta": 80.45, "gamma": 61.06}, "sites": [["Mg", "1a", -0.0117, -0.0001, 0.0056], ["Mn", "1a", 0.0915, 0.6535, 0.7458], ["Mn", "1a", 0.422, 0.9842, 0.7458], ["Mn", "1a", 0.5783, 0.6551, 0.2669], ["Mn", "1a", 0.7592, 0.3207, 0.7333], ["Mn", "1a", 0.906, -0.0128, 0.2875], ["Fe", "1a", 0.2446, 0.321, 0.2707], ["O", "1a", 0.057, 0.3028, 0.8514], ["O", "1a", 0.1641, 0.9481, 0.6379], ["O", "1a", 0.2226, 0.6575, 0.3738], ["O", "1a", 0.2608, 0.9796, 0.1618], ["O", "1a", 0.3451, 0.69, 0.8645], ["O", "1a", 0.438, 0.3277, 0.6466], ["O", "1a", 0.5531, 0.9668, 0.3741], ["O", "1a", 0.6423, 0.3074, 0.1612], ["O", "1a", 0.7369, 0.9837, 0.8513], ["O", "1a", 0.7815, 0.6709, 0.6467], ["O", "1a", 0.8611, 0.3294, 0.3753], ["O", "1a", 0.9282, 0.6897, 0.1618]], "relaxed_in": "r²SCAN+U+rVV10 (U = 1.7 eV on Mn and 2.5 eV on Fe)", "starting_structure": "a calculated one from the Materials Project"}, "values": {"gap_slope_with_pressure_meV_per_GPa": -11.0, "gap_slope_with_log_volume_eV": 0.73, "least_direct_gap_slope_with_log_volume_eV": null, "log_moment_slope_with_log_volume": 0.14, "hydrostatic_bulk_modulus_GPa": 65.8}, "ground_state": {"method": "r²SCAN+U+rVV10", "program": "dft", "energy_above_hull_meV_per_atom": 103, "band_gap_eV": 1.05, "magnetic_order": "ferrimagnetic", "kind_of_order_is_decided_in_this_method": false}, "notes_on_the_results": {"notes": ["With 2% less and more volume (steps of 0.02 in ln V), and the shape and atoms relaxed, in the same magnetic order, the pressure changes by +1.51 and −1.12 GPa, which is a bulk modulus of 65.8 GPa. Each 1% of volume changes a by 0.10%, b by 0.10% and c by 0.78%, and the angles too.", "The r²SCAN+U+rVV10 gap changes by −15 meV when squeezed and by +14 meV when stretched, so dE/d ln V is 0.73 eV and dE/dP is −11.0 meV per GPa.", "The least direct gap is given no slope, since the cell folds the bands of a smaller one.", "The integral of the spin density's size, which is 1.15 μB per atom, changes by −0.29% when squeezed and by +0.27% when stretched, so d ln m/d ln V is 0.14. The net moment doesn't change.", "A slope of under 1 eV in the volume is within the method's error, so even its sign is unsure.", "The remaining notes are on the crystal's structure and ground state.", "Another structure of this formula, one from the Materials Project in space group P1 too but with its atoms arranged differently, lies 11 meV per atom below the crystal.", "The magnetic order is undecided, since the lowest states are too close to rank with confidence.", "The gap depends on the order: in r²SCAN+U+rVV10 and on the same k-points, another state, with opposed spins and no net moment, has a gap that is 0.07 eV wider."]}, "run_times": {"this_property": ["r²SCAN+U+rVV10 relaxation in a fixed cell, 9 runs (19 atoms, 224 k-points, spin-polarised): from 1.8 min (5 steps) to 6.7 min (6 steps) on 16 vCPUs, summing to 30 min.", "r²SCAN+U+rVV10 single point with band energies, 3 runs (19 atoms, 224 k-points, bands at 94 k-points, spin-polarised): 45 to 75 s each on 16 vCPUs (AMD EPYC), summing to 2.8 min.", "Together these used 8.8 vCPU-hours."]}}